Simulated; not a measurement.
{"formula": "La6BiAs5", "space_group": "C2/m", "property": "relaxed structure and formation energy", "method": {"name": "r²SCAN+rVV10", "program": "dft"}, "notes": ["A learned potential took the relaxation's first steps, and DFT finished it. No distortion of lower symmetry was looked for, except any that an order of spins or orbitals brings, so the crystal may be unstable against one.", "The values with spin–orbit coupling rest on a further run, with no atom moved. All the others leave it out.", "The hull is built from a list of measured and predicted phases of these elements, in the same method. Most of those were relaxed by a learned potential and then loosely by DFT, which in a few left the potential's cell as it was.", "Without spin–orbit coupling, which lowers free atoms of Tl, Pb, Bi and Po, the cohesive energy is too high.", "A label such as La1 counts that element's sites, in the structure's order.", "The formation energy is relative to double hcp La, rhombohedral Bi and grey As.", "Our list of phases has no other structure of this formula, so none was compared."], "caution": "Some of these results are doubtful; see the notes after them.", "structure": {"cell": {"a": 7.661, "b": 13.265, "c": 7.652, "beta": 109.53}, "sites": [["La", "4i", 0.2593, 0, 0.7435], ["La", "8j", 0.2421, 0.3274, 0.7446], ["Bi", "2a", 0, 0, 0], ["As", "2d", 0, 0.5, 0.5], ["As", "4g", 0, 0.3332, 0], ["As", "4h", 0, 0.1644, 0.5]], "relaxed_in": "r²SCAN+rVV10", "before_relaxation": {"source": "a calculated one from the Alexandria database", "space_group": "C2/m", "cell": {"a": 7.681, "b": 13.295, "c": 7.672, "beta": 109.52}, "sites": [["La", "4i", 0.26, 0, 0.7434], ["La", "8j", 0.2416, 0.327, 0.7442], ["Bi", "2a", 0, 0, 0], ["As", "2d", 0, 0.5, 0.5], ["As", "4g", 0, 0.3331, 0], ["As", "4h", 0, 0.1641, 0.5]]}}, "values": {"formation_energy_eV_per_atom": -1.724, "energy_above_hull_meV_per_atom": 22, "cohesive_energy_eV_per_atom": 5.33, "band_gap_eV": 0.0, "states_at_fermi_level_per_eV_per_atom": 0.04, "unenhanced_sommerfeld_coefficient_mJ_per_K2_per_mol_of_atoms": 0.09, "density_g_per_cm3": 6.42, "volume_Å3_per_atom": 30.54, "magnetic_order": "none", "formation_energy_with_spin_orbit_eV_per_atom": -1.728, "band_gap_with_spin_orbit_eV": 0.0, "states_at_fermi_level_with_spin_orbit_per_eV_per_atom": 0.07, "dimensions_of_bonding": 3, "is_polar": false, "nearest_neighbours_Å": {"La–As": 3.03, "La–Bi": 3.22}, "neighbours": {"La1": "5 As (1 at 3.03, 2 at 3.11 and 2 at 3.12 Å) and 1 Bi at 3.23 Å", "La2": "5 As at 3.05 to 3.15 Å and 1 Bi at 3.22 Å", "Bi": "6 La (4 at 3.22 and 2 at 3.23 Å) [octahedron]", "As1": "6 La (2 at 3.03 and 4 at 3.14 Å)", "As2": "6 La (4 at 3.11 and 2 at 3.12 Å)", "As3": "6 La (2 at 3.05, 2 at 3.11 and 2 at 3.15 Å)"}, "lowest_mixture_of_other_formulas": [{"formula": "LaAs", "space_group": "Fm-3m", "share_of_atoms": 0.833, "formation_energy_eV_per_atom": -1.834, "structure_is_from": "the Materials Project"}, {"formula": "LaBi", "space_group": "Fm-3m", "share_of_atoms": 0.167, "formation_energy_eV_per_atom": -1.305, "structure_is_from": "the Materials Project"}], "energy_above_that_mixture_meV_per_atom": 22}, "notes_on_the_results": {"notes": ["The states at the Fermi level are averaged over about 0.1 eV. Its bands overlap so little that this average may be what gives it most of them, so they and the Sommerfeld coefficient are only rough.", "Through its 5 As, each La shares edges with 8 La, and corners with 9 La (La–As–La 94 to 180°). That count leaves out Bi.", "The relaxed crystal is itself among the listed phases, one from Alexandria.", "No lower state came from starting with parallel spins.", "It has no gap, as the valence and conduction bands overlap, by at least 0.10 eV.", "With spin–orbit coupling it has no gap, as the valence and conduction bands overlap by at least 0.31 eV. Without it there is none, as they overlap by at least 0.10 eV. The two overlaps come from different k-points, so a change in them needn't all be the coupling's.", "Its bands, in r²SCAN+rVV10, touch or overlap only slightly, and that functional can close a real gap."], "on_the_method": {"known_error": "On compounds with a large volume per atom in our tests, it missed measured formation enthalpies by 0.06 eV per atom and volumes by 1.7% on average. Its competing phases and elements may have used any of our builds. Put on one zero, their energies agreed within 0.13 meV per atom in nine of ten, but about one magnetic run in fifty ended in another state."}}, "run_times": {"relaxation_and_ground_state": ["The learned potential PET-MAD, first guess at the structure, which DFT may not use (12 atoms): 13 s on 4 vCPUs (AMD EPYC).", "r²SCAN+rVV10 single point (12 atoms, 3×3×3 k-mesh, spin-polarised): 27 s on 4 vCPUs (AMD EPYC).", "r²SCAN+rVV10 single point, 4 runs (12 atoms): from 8 s (96 k-points, light settings) to 16 s (294 k-points) on 16 vCPUs (AMD EPYC), summing to 50 s.", "r²SCAN+rVV10 relaxation, 2 runs (12 atoms): 12 s (5×5×5 k-mesh, 2 steps) and 14 s (60 k-points, 5 steps) on 16 vCPUs (AMD EPYC).", "r²SCAN+rVV10 single point with band energies, 2 runs (12 atoms, 5×5×5 k-mesh): 13 s (bands at 21 k-points) and 26 s (bands at 189 k-points) on 16 vCPUs (AMD EPYC).", "r²SCAN+rVV10 single point with density of states (12 atoms, 4×4×4 k-mesh, 8×8×8 k-mesh for the density of states): 20 s on 16 vCPUs (AMD EPYC).", "r²SCAN+rVV10+SOC single point with density of states (12 atoms, 4×4×4 k-mesh, 8×8×8 k-mesh for the density of states): 84 s on 16 vCPUs (AMD EPYC).", "r²SCAN+rVV10+SOC single point with band energies (12 atoms, 4×4×4 k-mesh, bands at 11 k-points): 31 s on 16 vCPUs (AMD EPYC).", "Together these used 69 vCPU-minutes."]}}